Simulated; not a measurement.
{"formula": "Ca6Sb2AsP", "space_group": "P2_1/c", "property": "point defect", "of": {"defect": "As vacancy"}, "method": {"name": "HSE06 supercell at one k-point, with the atoms held where r²SCAN+rVV10 left them after a search in PBEsol, and corrected for its size", "program": "VASP 6.6.1, with our DFT code for the band gap and the permittivities, and pydefect 0.10.1 for the correction", "known_error": "Seven anion vacancies' levels were 0.5 eV from measured ones on average."}, "notes": ["Charges from +3 to −1 were calculated, in a supercell of 60 atoms whose images lie 10.8 Å apart. There, at one mean-value k-point, away from Γ, VASP relaxed eleven defect structures with PBEsol, and then, with r²SCAN+rVV10, the best at each charge that the defect held. A relaxation stops, often at its first step in the second functional, once it is predicted to gain under 4 meV more in the first or 8 meV in the second, and that gain is counted. One that runs out of steps may have up to 50 meV left. The size correction (after Kumagai and Oba) uses a static permittivity of 16 to 28 by axis.", "The remaining notes are on the crystal's structure and ground state.", "The gap in r²SCAN+rVV10 is typically 20 to 30% too narrow, by our tests."], "caution": "Some of these results are doubtful; see the notes after them.", "structure": {"cell": {"a": 7.446, "b": 7.862, "c": 12.933, "beta": 125.13}, "sites": [["Ca", "4e", 0.1357, 0.1926, 0.4413], ["Ca", "4e", 0.251, 0.6976, 0.4402], ["Ca", "4e", 0.3712, 0.0525, 0.2526], ["Sb", "4e", 0.2296, 0.0696, 0.7498], ["As", "2a", 0, 0, 0], ["P", "2d", 0.5, 0, 0.5]], "relaxed_in": "r²SCAN+rVV10", "starting_structure": "a calculated one from the Alexandria database"}, "values": {"host_band_gap_eV": 1.69, "stable_charges": [3, 2, 1, 0], "transition_levels": [{"charges": "+3/+2", "above_valence_band_eV": 0.06, "below_conduction_band_eV": 1.63}, {"charges": "+2/+1", "above_valence_band_eV": 0.75, "below_conduction_band_eV": 0.94}, {"charges": "+1/0", "above_valence_band_eV": 1.61, "below_conduction_band_eV": 0.08}]}, "ground_state": {"method": "r²SCAN+rVV10", "program": "our DFT code", "energy_above_hull_meV_per_atom": 13, "magnetic_order": "none"}, "notes_on_the_results": {"notes": ["VASP then ran HSE06 on five of the defect's structures and on the perfect cell, with the atoms held. Those are the states that were stable in r²SCAN or might become so, and the hybrid hasn't tested any other charge. The valence-band top is the perfect cell's highest level, moved by r²SCAN's step from its k-point to the true top, and the gap of 1.7 eV is HSE06's by our DFT code. These values leave out spin–orbit coupling, which narrows the ground state's gap by 0.07 eV.", "As the Fermi level rises through the gap, the defect's charge goes from +3 to +2, then +1, then 0. (+3/+2) lies 0.06 eV above the valence-band top and 1.63 eV below the conduction-band bottom. (+2/+1) lies 0.75 eV above the valence-band top and 0.94 eV below the conduction-band bottom. (+1/0) lies 1.61 eV above the valence-band top and 0.08 eV below the conduction-band bottom. No negative state was found to be stable in the gap (though the crossing (0/−1) lies only 0.31 eV inside the conduction band).", "Counting from the valence-band top, the study from r²SCAN+rVV10's energies, in the same gap, has (+2/+1) at 0.76 eV; (+1/0) at 1.46 eV.", "At a charge of +3, its 6 nearest Ca (at first 2.84 to 2.88 Å away) move about 0.15 Å outwards. At a charge of +2, with one unpaired electron, its 6 nearest Ca (at first 2.84 to 2.88 Å away) move about 0.05 Å outwards. At a charge of +1, its 6 nearest Ca (at first 2.84 to 2.88 Å away) move about 0.05 Å inwards. At a charge of 0, with one unpaired electron, its 6 nearest Ca (at first 2.84 to 2.88 Å away) move about 0.1 Å inwards.", "That near the valence-band top, and at so high a charge, (+3/+2) may not lie in the gap at all, given the error of the correction for the cell's size."]}, "run_times": {"this_property": ["Our DFT code, r²SCAN single point (20 atoms, 18 k-points): 20 s on 4 vCPUs (AMD EPYC).", "Our DFT code, r²SCAN single point (20 atoms, 72 k-points): 15 s on 16 vCPUs (AMD EPYC).", "Our DFT code, r²SCAN single point with band energies (20 atoms, 18 k-points, bands at 53 k-points): 15 s on 16 vCPUs (AMD EPYC).", "Our DFT code, r²SCAN single point with band energies (20 atoms, 18 k-points, bands at 5 k-points): 20 s on 4 vCPUs (AMD EPYC).", "Our DFT code, HSE06 single point (20 atoms, 24 k-points): 3.8 min on 32 vCPUs (AMD EPYC).", "Our DFT code, r²SCAN single point with band energies (20 atoms, 36 k-points, bands at 4 k-points): 11 s on 16 vCPUs (AMD EPYC).", "Our DFT code, r²SCAN DFPT Γ-point phonons, permittivity and Born charges with their ground state (20 atoms, 36 k-points, further k-points of its own for the field's response): 3.1 min on 16 vCPUs (Intel Xeon).", "pydefect, finite-size charge corrections, 16 runs: 2 to 3 s each on 4 vCPUs (AMD EPYC), summing to 42 s.", "Its runs, timed or not, include those on the perfect crystal, and the semilocal search for the defect's structures."]}}